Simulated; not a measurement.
{"subject": "Segregation of P in place of Ti to the coherent interface of C54 TiSi2(001) with O-terminated α-quartz SiO2(0001)", "series": ["Guests in place of Ti at the coherent interface of C54 TiSi2(001) with O-terminated α-quartz SiO2(0001), in which the guest changes", "P in place of Ti at the interfaces of TiSi2 (C54), in which the other material or the faces that meet changes"], "method": "Plane-wave PAW r²SCAN, at a cutoff of 540 eV, with no spin–orbit coupling, zero-point energy or entropy. The periodic cell has 108 sites and one guest for every 0.59 nm² of the interface, 8.2 Å from its images. Its size is fixed, and its second interface, whose atoms are held, is 12.8 Å away across the TiSi2. The learned potential PET-MAD proposed forms at the interface from 38 starts. r²SCAN relaxed 5 of those forms, mostly the likeliest to be lowest. The perfect crystal, in a cell of 96 sites, was searched likewise. Throughout, the perfect crystal included, the guest replaces one Ti atom. It may prefer another sort of site, which isn't compared here. A guest beside a vacancy wasn't tried, and a large one may lie lower there. Nor was it tried on the sites of the SiO2 or inside that, where it may lie lower. Relaxations ran to 0.015 eV/Å, looser than the program's default, on 6 k-points with a Gaussian smearing of 0.25 eV. Each energy is a single point on 41 k-points, at a smearing of 0.15 eV, with a search for lower electronic states, extrapolated to no smearing. In those the program solves a few k-points and interpolates to the rest, which isn't its default, and the search's trials take a coarser mesh. The other cells' meshes are about as dense. The other methods are such single points on r²SCAN's lowest structures, scaled to their own volume of TiSi2: PBEsol (510 eV, lengths × 0.996) and RPBE (510 eV, lengths × 1.0114). Neighbours are an element's atoms up to 1.25 times as far as its nearest. A Bader charge is left out where the program warned that the basins are ill-defined. A segregation energy is a form's energy less that of the guest's lowest form in the perfect crystal, so a negative one means that the interface binds it. Whether the guest would dissolve or precipitate isn't tested.", "known_errors": "In our tests on 6 cases at interfaces, twice the area moved the lowest segregation energy by 0.04 eV on average (8% of the mean size, and at most 0.11 eV), and the change in the work of separation by 0.07 eV on average (8% of the mean size, and at most 0.18 eV). Harder searches on other potentials found a form over 0.05 eV lower, in the bulk or at the interface, in none of 20 random cases, and on the faces in 4 of 20. None of those tests had a compound wire or SiO2. ", "lab_check": "Too few measurements could be compared to pass or fail our segregation energies at interfaces. Against the only one, a loosely measured enthalpy at Al's interface with Al₂O₃, r²SCAN bound the guest too weakly, by 57% of the measured size.", "clean_interface": {"method": "r²SCAN", "surface_cells_of_wire_and_partner": [1, 1], "angle_between_their_shortest_lattice_vectors_deg": 0.1, "wire_strain_percent": 0, "partner_principal_strains_percent": [-2.9, -3.4], "wire_thickness_A": 12.8, "partner_thickness_A": 11.4, "wire_atoms_in_a_full_layer": 9, "wire_atoms_added_at_the_interface": -6, "wires_outer_layers": [{"atoms": 3, "spacing_from_the_partners_first_layer_A": 0.36}, {"atoms": 9, "spacing_from_the_partners_first_layer_A": 2.23}], "pairs_across_the_interface": {"Si-O": {"shortest_A": 1.65, "within_2.12_A": {"pairs_per_nm2": 6.8, "mean_A": 1.7}}, "Si-Si": {"shortest_A": 2.88}, "Ti-O": {"shortest_A": 1.94, "within_2.71_A": {"pairs_per_nm2": 11.9, "mean_A": 2.22}}, "Ti-Si": {"shortest_A": 2.91, "within_3.25_A": {"pairs_per_nm2": 3.4, "mean_A": 3.07}}}, "work_of_separation_J_m2": 6.42, "parted_face": "The faces keep the interface's own arrangement or number of atoms, so they aren't both perfect.", "work_of_adhesion_against_a_perfect_face_J_m2": 6.09, "work_of_parting_one_layer_within_the_wire_J_m2": 3.26, "bonds_that_the_partners_bare_face_formed_A": {"O-O": [1.61, 1.61, 1.61]}, "found_by": "learned potentials' searches over translations and the number of the wire's formula units, with the lowest forms relaxed in r²SCAN. The orientation and termination were chosen, and the interface was kept sharp."}, "in_the_perfect_crystal": [{"form": "in place of Ti", "r²SCAN": {"site_without_the_guest": {"neighbours": "10 Si at a mean 2.67 Å and 4 Ti at a mean 3.19 Å", "Voronoi_volume_A3": 14.0}, "guest_off_that_site_A": 0.76, "guest_to_neighbours_A": {"Si": [2.21, 2.21], "Ti": [2.7, 2.73]}, "guest_Voronoi_volume_A3": 15.2, "largest_move_of_the_host_A": 0.27, "guest_Bader_charge_e": -1.4}}], "at_the_interface": [{"form": "off its site, on the plane, with one Ti site left empty 2.7 Å away", "such_places_per_nm2": 1.7, "r²SCAN": {"site_without_the_guest": {"neighbours": "1 O at a mean 2.18 Å and 9 Si at a mean 2.68 Å", "Voronoi_volume_A3": 14.0}, "guest_off_that_site_A": 2.66, "guest_to_neighbours_A": {"Si": [2.2, 2.2, 2.28], "Ti": [2.72], "O": [2.91, 2.96, 3.1, 3.16, 3.43, 3.59]}, "guest_Voronoi_volume_A3": 17.6, "largest_move_of_the_host_A": 0.59, "guest_Bader_charge_e": -1.66, "segregation_energy_eV": -2.66}}, {"form": "in place of Ti, 2.0 Å from the plane (the roomiest site)", "such_places_per_nm2": 1.7, "r²SCAN": {"site_without_the_guest": {"neighbours": "1 O at a mean 2.34 Å, 9 Si at a mean 2.74 Å and 3 Ti at a mean 3.15 Å", "Voronoi_volume_A3": 14.7}, "guest_off_that_site_A": 0.71, "guest_to_neighbours_A": {"Si": [2.22, 2.25], "Ti": [2.72, 2.74]}, "guest_Voronoi_volume_A3": 16.4, "largest_move_of_the_host_A": 0.48, "guest_Bader_charge_e": -1.39, "segregation_energy_eV": -2.62}}, {"form": "off its site, on the plane, with one Ti site (the tightest) left empty 2.1 Å away", "such_places_per_nm2": 1.7, "r²SCAN": {"site_without_the_guest": {"neighbours": "2 O at a mean 1.97 Å and 4 Si at a mean 2.66 Å", "Voronoi_volume_A3": 11.9}, "guest_off_that_site_A": 2.15, "guest_to_neighbours_A": {"O": [1.64], "Si": [2.17, 2.2]}, "guest_Voronoi_volume_A3": 13.2, "largest_move_of_the_host_A": 0.66, "guest_Bader_charge_e": -0.52, "segregation_energy_eV": -2.34}}, {"form": "in place of Ti, 2.0 Å from the plane", "such_places_per_nm2": 1.7, "r²SCAN": {"site_without_the_guest": {"neighbours": "1 O at a mean 2.04 Å and 8 Si at a mean 2.75 Å", "Voronoi_volume_A3": 14.4}, "guest_off_that_site_A": 0.86, "guest_to_neighbours_A": {"Si": [2.21, 2.27], "Ti": [2.67, 2.75]}, "guest_Voronoi_volume_A3": 16.3, "largest_move_of_the_host_A": 0.41, "segregation_energy_eV": -1.54}}], "lowest_form": {"segregation_energy_eV": {"r²SCAN": -2.66, "PBEsol": -2.1, "RPBE": -2.23}, "agreement": "The methods agree on the sign. In r²SCAN, PBEsol and RPBE the interface binds the guest. They span 0.56 eV, or 21% of the largest."}, "cohesion": {"method": "The cell is parted between its two materials by 13 Å of vacuum, with a dipole correction, and relaxed. The change in the work of separation is the guest's energy on the faces less that in its lowest form at the interface (Rice and Wang's measure), so a positive one strengthens it and a negative one embrittles it. This is ideal brittle parting, with no plasticity, and it matters only as far as the guest gathers there. r²SCAN relaxed 5 of the potential's forms on the faces. The two materials stay joined at the cell's second interface.", "lab_check": "This sort missed its lab check, of the sign of a guest's effect on adhesion. With the guest in the lowest form that counted on either face, r²SCAN (in some cases r²SCAN+rVV10) had the right sign in 12 of 13 cases where it lowers a measured adhesion, and in 6 of 11 where it raises one (3 of 11 before we found values on oxides' faces unsound, and stopped counting them). With the guest kept on the wire's face those were 9 of 13 and 9 of 11. Most of the measurements are loose, and a bare face can be far more reactive than a real one.", "doubts": ["The bare oxygen-rich face is far more reactive than a real one, and the lowest way of pairing its oxygens wasn't searched for.", "Some of these results are doubtful; see the notes after them."], "with_the_guest_on_the_face_of_the_wire": {"form": "0.4 Å beneath the outermost plane of the face of TiSi2, though open to the vacuum, with one Ti site left empty 2.5 Å away", "r²SCAN": {"site_without_the_guest": {"neighbours": "4 Si at a mean 2.59 Å and 1 Ti at a mean 2.61 Å"}, "guest_off_that_site_A": 2.48, "guest_to_neighbours_A": {"Si": [2.22, 2.22], "Ti": [2.82, 2.82]}, "largest_move_of_the_host_A": 0.46, "guest_Bader_charge_e": -1.48, "change_in_work_function_eV": 1.22, "segregation_energy_eV": -5.96}, "change_in_work_of_separation_eV_per_guest": {"r²SCAN": -3.3, "PBEsol": -3.44, "RPBE": -3.22}, "at_this_coverage": {"r²SCAN": {"J_m2": -0.9, "percent_of_the_clean_work": -14.0}}, "agreement": "The methods agree on the sign. In r²SCAN, PBEsol and RPBE it lowers the work of this parting, which may not be the easiest. They span 0.22 eV, or 6% of the largest."}, "with_the_guest_on_the_face_of_the_other_material": "No value is given. That parting may be the easier one.", "notes_on_the_results": {"doubts": ["In r²SCAN, on the faces, the cell without the guest is magnetic, which may be an artefact.", "The clean TiSi2 parts more easily within itself, so this isn't where the joint would break, and its own atoms may also gain by staying on the other face.", "So its faces are metastable, and the value of a guest that disturbs them is unsure by up to about 1.6 eV."]}}, "structure": {"about": "The lowest form at the interface, relaxed in r²SCAN, in Å, from the guest outwards. The interface is normal to z.", "cell": [[7.115, 4.132, 0.0], [-7.158, 4.132, 0.0], [-1.769, 0.437, 24.259]], "atoms": "P 0.00 0.00 0.00; Si 0.01 1.63 -1.47; Si 0.08 -1.55 -1.56; Si -1.61 -1.49 0.61; Ti -2.30 -0.02 -1.46; O 2.77 -0.21 0.89; O -0.82 -2.13 1.89; O -2.77 -0.46 1.31; O -0.91 0.79 2.92; Si 2.52 0.73 2.20; O 2.04 2.16 1.71; Si -2.43 0.70 2.47; O 1.51 0.02 3.26; Si -2.13 -2.73 -1.34; Si 1.39 0.69 -3.40; Si -1.03 -0.63 -3.56; Si 3.48 -1.57 0.36; Si 2.35 2.69 -1.51; O -2.95 2.04 1.76; Si 0.11 0.21 4.03; Si 0.00 -3.48 2.23; Ti 0.15 -4.10 -1.28; Ti -1.17 2.10 -3.57; Ti 1.33 -2.05 -3.57; O -0.38 -1.21 4.61; Ti -4.88 -0.45 0.65; O -3.29 0.20 3.71; O 3.92 0.87 2.99; Si 3.62 -0.59 -3.42; Si -3.51 0.71 -3.52; Si -4.69 1.24 -1.35; Si 4.95 -1.19 -1.39; Ti -3.41 -2.03 -3.51; O 0.16 1.19 5.31; Si -1.16 0.70 -5.66; Si 1.30 -0.59 -5.65; Ti -1.12 -2.03 -5.66; Ti 1.22 2.09 -5.62; Si -1.22 -1.75 5.89; Si 4.87 0.16 4.08; Si -4.82 0.33 4.18; O 4.26 -1.23 4.63; O -5.67 0.87 2.88; O -2.08 -2.99 5.34; Si 1.02 2.41 5.93; Si -3.49 -0.64 -5.65; Si 3.58 0.70 -5.63; Si 1.24 -3.42 -5.67; O -6.81 -0.02 0.79; Si -5.86 -0.62 -3.53; O -2.19 -0.61 6.49; Ti 3.63 -2.02 -5.62; Si 6.03 0.68 -3.55; O 2.56 -0.49 6.53; Si 3.41 -1.70 5.93; O 6.27 -0.18 3.32; O -5.31 -1.11 4.65; O -4.85 1.36 5.40; O -0.22 -2.21 7.06; O 0.06 3.52 6.57; O 2.08 1.96 7.06; O -2.73 1.85 7.03; Ti 0.04 0.04 -7.77; Si -2.13 0.50 7.67; Si 2.64 0.60 7.72; Si -2.31 1.43 -7.77; Si 0.09 -2.71 -7.78; Si -2.37 -1.34 -7.79; Si 2.40 -1.35 -7.78; O -0.62 0.70 8.20; Si 2.45 1.43 -7.76; Si 0.00 2.78 -7.78; Si 6.02 -0.63 -5.66; Ti -4.71 0.04 -7.77; Ti 4.80 0.04 -7.77; O 1.77 0.13 8.98; O 4.15 0.75 8.22; O -2.99 0.05 8.96; Si 0.24 0.22 9.49; O -5.36 0.67 8.20; Si 0.01 -1.38 -9.87; O -0.63 4.25 9.00; Si -0.01 1.45 -9.90; Ti 2.38 0.05 -9.95; Ti -2.38 0.05 -9.95; O -0.21 -1.15 10.18; Si -6.88 0.53 7.71; Si -4.50 0.19 9.48; Si 2.36 2.75 -9.87; Si 2.39 -2.69 -9.90; Si 5.01 0.23 9.50; O 0.13 1.36 10.67; O -2.61 2.99 10.18; Si 4.76 -1.38 -9.87; Si 4.74 1.44 -9.90; O -2.22 -2.76 10.68; O -4.97 -1.17 10.18; O -4.60 1.34 10.66; Si -1.00 -0.67 -11.89; Ti -0.56 -1.67 11.96; Si 1.11 0.85 -12.08; Ti 7.14 0.05 -9.95; Ti 1.79 2.46 11.96; Si 1.36 3.46 -11.89; Si 3.77 -0.68 -11.89; Ti -2.96 2.47 11.96; Si -3.63 0.84 -12.09; Si 5.87 0.84 -12.08"}, "run_times": ["relaxations with the learned potential PET-MAD, which propose the guest's sites, 3 runs (96 to 108 atoms): 131 to 378 s each on 16 vCPUs (AMD EPYC).", "r²SCAN relaxation, 22 runs (96 to 108 atoms): 93 to 2,653 s each on 8 vCPUs (AMD EPYC, Intel Xeon).", "r²SCAN single point, with a search for lower electronic states, in the DFT code, 7 runs (96 to 108 atoms): 337 to 2,133 s each on 8 vCPUs (AMD EPYC, Intel Xeon).", "PBEsol stresses of the perfect crystal, for its lattice, in the DFT code (6 atoms): 76 s on 16 vCPUs (AMD EPYC).", "PBEsol single point, with a search for lower electronic states, in the DFT code, 4 runs (96 to 108 atoms): 206 to 538 s each on 8 vCPUs (AMD EPYC, Intel Xeon).", "RPBE stresses of the perfect crystal, for its lattice, in the DFT code (6 atoms): 59 s on 16 vCPUs (AMD EPYC).", "RPBE single point, with a search for lower electronic states, in the DFT code, 4 runs (96 to 108 atoms): 172 to 571 s each on 8 vCPUs (AMD EPYC, Intel Xeon).", "r²SCAN single point, with a search for lower electronic states, in the DFT code (108 atoms): 41 s on one H200.", "r²SCAN relaxation, 2 runs (108 atoms): 15 to 19 s each on one H100.", "r²SCAN single point, with a search for lower electronic states, in the DFT code, 2 runs (108 atoms): 32 to 34 s each on one H100.", "PBEsol single point, with a search for lower electronic states, in the DFT code, 2 runs (108 atoms): 20 to 24 s each on one H100.", "PBEsol single point, with a search for lower electronic states, in the DFT code (108 atoms): 22 s on one H200.", "RPBE single point, with a search for lower electronic states, in the DFT code, 2 runs (108 atoms): 30 to 37 s each on one H100.", "RPBE single point, with a search for lower electronic states, in the DFT code (108 atoms): 28 s on one H200."]}